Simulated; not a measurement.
{"formula": "ErYCBr2", "space_group": "P3m1", "property": "band gap", "method": {"name": "HSE06, without phonons or spin–orbit coupling", "program": "our DFT code", "known_error": "In our tests on six semiconductors with 4f electrons in the core, HSE06's gap was narrower than the measured one, mostly an edge of absorption, by 0.35 eV on average and by up to 0.6."}, "notes": ["Real 4f levels can lie within the gap, and absorb light below it.", "The remaining notes are on the crystal's structure and ground state.", "Er is calculated as trivalent, with its 4f electrons held in the core, so their moment and levels are left out. Its PAW file is pslibrary's, regenerated with an added f projector that was set by agreement with VASP."], "structure": {"cell": {"a": 3.721, "c": 9.691}, "sites": [["Er", "1a", 0, 0, 0], ["Y", "1b", "1/3", "2/3", 0.2722], ["C", "1c", "2/3", "1/3", 0.134], ["Br", "1a", 0, 0, 0.4714], ["Br", "1b", "1/3", "2/3", 0.8047]], "relaxed_in": "r²SCAN+rVV10", "starting_structure": "a calculated one from the Open Quantum Materials Database"}, "values": {"band_gap_eV": 1.54, "gap_type": "indirect", "valence_top_at": "Γ", "conduction_bottom_at": "M", "least_direct_gap_eV": 1.65, "least_direct_gap_at": "M"}, "ground_state": {"method": "r²SCAN+rVV10", "program": "our DFT code", "energy_above_hull_meV_per_atom": 2, "band_gap_eV": 1.1, "magnetic_order_without_4f_moments": "none"}, "run_times": {"this_property": ["Our DFT code, HSE06 single point with band energies (5 atoms, 144 k-points, bands at 4 k-points): 54 s on 16 vCPUs (Intel Xeon)."]}}